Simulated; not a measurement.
{"formula": "CuMg2IrO6", "space_group": "P1", "property": "band gap and magnetic moments under pressure", "method": {"name": "r²SCAN, from cells of slightly less and more volume with the shape and atoms relaxed, at 0 K", "program": "dft", "known_error": "In our tests of r²SCAN on nine mostly stiff crystals without moments, the gap's dE/d ln V was on average 1.0 eV from the measured one and its dE/dP 7 meV per GPa, though a soft crystal's error per GPa can be many times that, and those tests say nothing of a magnet's slopes."}, "notes": ["The remaining notes are on the crystal's structure and ground state.", "The ground state's two gaps alone don't show whether spin–orbit coupling has inverted the bands.", "With spin–orbit coupling a gap in r²SCAN is usually too narrow, unless the bands are inverted, so it needn't be nearer the real one than the gap without.", "The magnetic orders were compared without spin–orbit coupling, which is strong on Ir, and can change which is lowest.", "r²SCAN can choose the wrong magnetic order, or give one to a crystal that really has none."], "caution": "Some of these results are doubtful; see the notes after them.", "structure": {"cell": {"a": 5.017, "b": 5.126, "c": 5.34, "alpha": 62.77, "beta": 89.77, "gamma": 61.2}, "sites": [["Cu", "1a", 0, 0, 0], ["Mg", "1a", 0.2105, 0.5738, 0.6245], ["Mg", "1a", 0.7255, 0.5607, 0.1397], ["Ir", "1a", 0.5142, 0.9728, 0.5299], ["O", "1a", 0.1367, 0.0785, 0.3122], ["O", "1a", 0.3001, 0.0855, 0.8087], ["O", "1a", 0.4283, 0.4325, 0.3337], ["O", "1a", 0.6041, 0.507, 0.7991], ["O", "1a", 0.7914, 0.8103, 0.312], ["O", "1a", 0.9023, 0.7992, 0.8108]], "relaxed_in": "r²SCAN", "starting_structure": "a calculated one from the Alexandria database"}, "values": {"gap_slope_with_pressure_meV_per_GPa": -17.9, "gap_slope_with_log_volume_eV": 2.62, "least_direct_gap_slope_with_log_volume_eV": 3.29, "log_moment_slope_with_log_volume": 0.68, "hydrostatic_bulk_modulus_GPa": 147}, "ground_state": {"method": "r²SCAN", "program": "dft", "energy_above_hull_meV_per_atom": 46, "band_gap_eV": 0.4, "band_gap_with_spin_orbit_eV": 0.16, "magnetic_order": "antiferromagnetic", "kind_of_order_is_decided_in_this_method": false}, "notes_on_the_results": {"notes": ["With 2% less and more volume (steps of 0.02 in ln V), and the shape and atoms relaxed, in the same magnetic order, the pressure changes by +3.11 and −2.76 GPa, which is a bulk modulus of 147 GPa. Each 1% of volume changes a by 0.16%, b by 0.35% and c by 0.22%, and the angles too.", "The r²SCAN gap changes by −51 meV when squeezed and by +54 meV when stretched, so dE/d ln V is 2.62 eV and dE/dP is −17.9 meV per GPa.", "The least direct gap changes by −67 meV when squeezed and by +65 meV when stretched, so its dE/d ln V is 3.29 eV and its dE/dP is −22.4 meV per GPa.", "The integral of the spin density's size, which is 0.30 μB per atom, changes by −1.42% when squeezed and by +1.31% when stretched, so d ln m/d ln V is 0.68.", "Spin–orbit coupling more than halves the gap in r²SCAN, so these values, which leave it out, may be far off.", "The remaining notes are on the crystal's structure and ground state.", "The crystal's relaxation began in space group R3 with 10 atoms in the primitive cell, and didn't keep that symmetry.", "The magnetic order is undecided, since the states that were compared may fill their orbitals differently.", "Against the structure on which the magnetic orders were first compared, the lowest one's relaxation strains the crystal by up to 3.5% and shifts atoms by up to 0.11 Å.", "Without a U, the gap in r²SCAN of a compound with moments on an open d shell can be several times too narrow."]}, "run_times": {"this_property": ["r²SCAN relaxation in a fixed cell, 9 runs (20 atoms, 192 k-points, spin-polarised): from 32 s (1 step) to 3.9 min (5 steps) on 16 vCPUs, summing to 21 min.", "r²SCAN single point with band energies, 3 runs (20 atoms, 192 k-points, bands at 96 k-points, spin-polarised): 84 to 95 s each on 16 vCPUs (Intel Xeon), summing to 4.5 min.", "Together these used 6.9 vCPU-hours."]}}